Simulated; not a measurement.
{"formula": "Zn4Se3S", "space_group": "P-43m", "property": "point defect", "of": {"defect": "interstitial H"}, "method": {"name": "HSE06 supercell at one k-point, with the atoms relaxed from where r²SCAN left them after a search in PBEsol, and corrected for its size, with r²SCAN's changes of energy in a larger supercell of 96 atoms", "program": "VASP 6.6.1, with our DFT code for the band gap and the permittivities, and pydefect 0.10.1 for the correction", "known_error": "Hydrogen's levels were 0.09 eV from measured ones on average in eight semiconductors; those tests had no larger supercell and no relaxation in the hybrid."}, "notes": ["Only its likeliest places were calculated, so a lower one may have been missed. Only the nearest neighbours are listed, so longer bonds may be left out.", "The remaining notes are on the crystal's structure and ground state.", "The gap in r²SCAN is typically 20 to 30% too narrow, by our tests."], "caution": "Some of these results are doubtful; see the notes after them.", "values": {"host_band_gap_eV": 2.58, "stable_charges": [1, -1], "transition_levels": [{"charges": "+1/-1", "above_valence_band_eV": 1.92, "below_conduction_band_eV": 0.66}]}, "structure": {"cell": {"a": 5.597}, "sites": [["Zn", "4e", 0.2436, 0.2436, 0.2436], ["Se", "3c", 0, 0.5, 0.5], ["S", "1a", 0, 0, 0]], "relaxed_in": "r²SCAN", "starting_structure": "an ordered model of a disordered alloy, made by putting other elements into a structure from the Materials Project or the Crystallography Open Database and relaxing it with the learned potential PET-OMat"}, "ground_state": {"method": "r²SCAN", "program": "our DFT code", "energy_above_hull_meV_per_atom": 7, "magnetic_order": "none"}, "notes_on_the_results": {"notes": ["Charges from +1 to −1 were calculated, in a supercell of 48 atoms whose images lie 9.7 Å apart. There, at one mean-value k-point, away from Γ, VASP relaxed 14 defect structures with PBEsol, and then, with r²SCAN, the best at each charge that the defect held. A relaxation stops, often at its first step in the second functional, once it is predicted to gain under 4 meV more in the first or 8 meV in the second, and that gain is counted. One that runs out of steps may have up to 50 meV left. The size correction (after Kumagai and Oba) uses a static permittivity of 9.3.", "VASP then relaxed the perfect cell and four of the defect's structures in HSE06, on the same lattice. The perfect cell's atoms hardly moved. The valence-band top is the perfect cell's highest level, moved by r²SCAN's step from its k-point to the true top, and the gap of 2.6 eV is HSE06's by our DFT code.", "With r²SCAN, VASP also relaxed the states that are stable or nearly so in a larger supercell, of 96 atoms whose images lie 13.7 Å apart, and corrected them likewise. That changed their energies by +0.02 eV at +1, 0.00 eV at 0 and 0.00 eV at −1. HSE06 wasn't run in that cell, and its energies at those charges are given the same changes.", "As the Fermi level rises through the gap, the defect's charge goes from +1 to −1. (+1/−1) lies 1.92 eV above the valence-band top and 0.66 eV below the conduction-band bottom. It takes more than one electron at once (negative U), and there the charge 0 lies 0.64 eV higher by a hydrogen-like estimate.", "Counting from the valence-band top, the study from r²SCAN's energies, in the same gap, has (+1/−1) at 1.80 eV.", "At a charge of +1, it has 1 S at 1.34 Å, and one Zn atom has moved 0.9 Å away from it. At a charge of −1, it has 2 Zn at 1.77 to 1.81 Å.", "The defect's own relaxation in HSE06 gained 0.02 eV at +1, 0.00 eV at 0 and 0.02 eV at −1.", "From H₂ gas at 1000 K and 1 bar, whatever else that would form, H⁺ costs 0.48 eV with the Fermi level at the valence-band top.", "HSE06 often makes so wide a gap too narrow, by a few tenths of an eV or, in the widest, by over 2 eV, so levels may lie further from one edge or both than is given, and one just inside the true gap may be missed."]}, "run_times": {"this_property": ["Our DFT code, r²SCAN single point (8 atoms, 54 k-points): 5 s on 4 vCPUs (AMD EPYC).", "Our DFT code, HSE06 single point (8 atoms, 54 k-points): 9 s on 16 vCPUs (AMD EPYC).", "Our DFT code, r²SCAN single point with band energies (8 atoms, 108 k-points, bands at 4 k-points): 7 s on 4 vCPUs (AMD EPYC).", "Our DFT code, r²SCAN DFPT Γ-point phonons, permittivity and Born charges with their ground state (8 atoms, 5×5×5 k-mesh, 5×5×5 k-mesh for the density and further k-points of its own for the field's response): 20 s on 16 vCPUs (AMD EPYC).", "pydefect, finite-size charge corrections, 23 runs: 2 to 3 s each on 4 vCPUs (AMD EPYC), summing to 49 s.", "Its runs, timed or not, include those on the perfect crystal, and the semilocal search for the defect's structures."]}}